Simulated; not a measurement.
{"series": "Pb adatoms on TiN(111), with different endings", "what_changes": "the surface's ending", "about": "These values are gathered from the members' own records, and the series may have further members that aren't given here. A pair of members is compared in the methods that have both. The methods disagree on it if two put it in opposite orders, each by more than any stated margin, and it's otherwise too close to tell if one is within that margin. Signs are counted likewise. A percentage is null where the mean size is within the margin. Agreement between methods doesn't show that they're right.", "quantities": [{"quantity": "adsorption energy, in eV", "methods_and_checks": ["Plane-wave PAW in the DFT code. Sites and paths were searched on a learned potential that was corrected to each member's first method, and were converged in every semilocal one, while any hybrid's values are single points. An adsorption energy is from the clean slab and the free atom, and is negative where the atom binds. Against 26 measured adsorption energies of metal atoms, nearly all on metals, r²SCAN+rVV10's median error is 26% (0.53 eV; always guessing the measured median gives 15%), and it binds too strongly in 21. That misses our mark of 10%."], "members": [{"member": "TiN(111), with a full layer of F in the places of the next N", "note": "Its own record lists a doubt, and the adatom is only metastable on the surface. A rearranged structure has an adsorption energy of -0.72 eV in r²SCAN+rVV10.", "r²SCAN+rVV10": -0.463, "rev-vdW-DF2": -0.474}, {"member": "TiN(111), with a full layer of NH in the places of the next N", "note": "Its own record lists a doubt. The search's lowest site opens no bond of the surface's caps. A separate start, with the atom inside one of the surface's bonds to H, ended with one N–H bond open, 0.25 eV higher in r²SCAN+rVV10. That is only a local minimum, and other such structures, which can be far lower, weren't sought.", "r²SCAN+rVV10": -1.692, "rev-vdW-DF2": -1.893, "RPBE": -1.029}, {"member": "TiN(111), with a full layer of O in the places of the next N", "r²SCAN+rVV10": -2.654, "rev-vdW-DF2": -2.887, "RPBE": -2.125}, {"member": "bare TiN(111), ending in Ti", "note": "Its own record lists a doubt.", "rev-vdW-DF2": -4.182, "r²SCAN+rVV10": -4.202, "RPBE": -3.592}]}, {"quantity": "barrier for hopping, in the easiest direction, in eV", "methods_and_checks": ["Plane-wave PAW in the DFT code. Sites and paths were searched on a learned potential that was corrected to each member's first method, and were converged in every semilocal one, while any hybrid's values are single points. A barrier for hopping is the highest saddle on the lowest route that was found from the adatom's lowest site to a copy of it, less that site's energy. On flat faces, mostly of metals, r²SCAN+rVV10's barriers have a median error of 26% against 87 measurements, which misses our mark of 20%. Only 9 of them weren't on metals."], "members": [{"member": "TiN(111), with a full layer of NH in the places of the next N", "note": "Its own record lists a doubt. The search's lowest site opens no bond of the surface's caps. A separate start, with the atom inside one of the surface's bonds to H, ended with one N–H bond open, 0.25 eV higher in r²SCAN+rVV10. That is only a local minimum, and other such structures, which can be far lower, weren't sought.", "r²SCAN+rVV10": 0.396, "rev-vdW-DF2": 0.34, "RPBE": 0.325}, {"member": "TiN(111), with a full layer of O in the places of the next N", "r²SCAN+rVV10": 0.286, "rev-vdW-DF2": 0.271, "RPBE": 0.255}, {"member": "bare TiN(111), ending in Ti", "note": "Its own record lists a doubt.", "rev-vdW-DF2": 0.079, "r²SCAN+rVV10": 0.067, "RPBE": 0.063}], "agreement": {"margin": 0.02, "all methods": {"on_each_member's_sign": {"agree": 3, "disagree": 0}, "on_each_pair's_order": {"agree": 3, "disagree": 0}}, "rev-vdW-DF2 against r²SCAN+rVV10": {"on_each_member's_sign": {"agree": 3, "disagree": 0}, "on_each_pair's_order": {"agree": 3, "disagree": 0}, "mean_difference": -0.0197, "mean_absolute_difference_as_percent_of_the_mean_size": 11.1, "mean_absolute_difference_in_changes_between_members_as_percent_of_their_mean_size": 20.7}, "RPBE against r²SCAN+rVV10": {"on_each_member's_sign": {"agree": 3, "disagree": 0}, "on_each_pair's_order": {"agree": 3, "disagree": 0}, "mean_difference": -0.0353, "mean_absolute_difference_as_percent_of_the_mean_size": 14.2, "mean_absolute_difference_in_changes_between_members_as_percent_of_their_mean_size": 20.4}}}]}